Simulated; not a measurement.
{"formula": "Ti2CoIr9", "space_group": "P4/mmm", "property": "magnetic ground state among collinear orders", "method": {"name": "r²SCAN", "program": "dft", "known_error": "On metals of V to Ni other than oxides and halides in our tests, it told rightly whether a magnet has a net moment or is an antiferromagnet in 82 of 96, made strong magnets' net moments 14% too large on average, and gave moments to 13 of 22 that have no magnetic order. Its competing phases and elements may have used any of our builds. Put on one zero, their energies agreed within 0.13 meV per atom in nine of ten, but about one magnetic run in fifty ended in another state."}, "notes": ["The moments are spins alone, and a site's is that within a sphere whose radius is about 0.4 of its atom's shortest bond.", "The values with spin–orbit coupling rest on a further run, with no atom moved and the spins started along c. All the others leave it out.", "r²SCAN puts the magnetic metals Cr, Fe and Co too low in energy beside many of their compounds, so one that has been made can seem unstable, most of all where that element is among its competing phases.", "Plain r²SCAN's moments in the antiferromagnetic metals that we tested were about right where the measured ones are large, but 1 to 2 μB too high where those are about 2 μB or less. Plain r²SCAN also gives moments, small or large, to many metals that have no magnetic order."], "caution": "Some of these results are doubtful; see the notes after them.", "structure": {"cell": {"a": 3.83, "c": 11.492}, "sites": [["Ti", "2g", 0, 0, 0.3319], ["Co", "1a", 0, 0, 0], ["Ir", "1c", 0.5, 0.5, 0], ["Ir", "2e", 0, 0.5, 0.5], ["Ir", "2h", 0.5, 0.5, 0.3322], ["Ir", "4i", 0, 0.5, 0.1632]], "relaxed_in": "r²SCAN", "starting_structure": "a calculated one from the Alexandria database"}, "values": {"magnetic_order": "antiferromagnetic", "kind_of_order_is_decided_in_this_method": true, "net_moment_μB_per_formula_unit": 0.0, "site_moments_μB": {"Co": [2.16, -2.16]}, "with_spin_orbit": {"sizes_of_spin_moments_μB": {"Co": 2.13}}, "without_it_on_the_same_k_points": {"sizes_of_spin_moments_μB": {"Co": 2.17}}, "list_of_orders": [{"order": "the ground state's order (spins opposed in all of the Co–Co pairs at 3.83 Å and all at 11.49 Å)", "energy_meV_per_magnetic_atom": -44}, {"order": "spins opposed in all of the Co–Co pairs at 3.83 Å and none at 11.49 Å", "energy_meV_per_magnetic_atom": -43}, {"order": "parallel spins", "energy_meV_per_magnetic_atom": 0}, {"order": "spins opposed in none of the Co–Co pairs at 3.83 Å and all at 11.49 Å", "energy_meV_per_magnetic_atom": 1.6}]}, "ground_state": {"method": "r²SCAN", "program": "dft", "energy_above_hull_meV_per_atom": 27}, "notes_on_the_results": {"notes": ["By their coarse meshes of k-points, the list's energies can be several meV off.", "Spins are opposed in all of the Co–Co pairs at 3.83 Å and in none at 5.42 Å. The spins form alternating (111) layers, 2.6 Å apart.", "This is the lowest state found from seven collinear starts. The list's distances and energies, per Co, are from rougher runs with fewer k-points, on the structure relaxed from parallel spins. With the two compared states relaxed and with the full k-points, this state lies 33 meV per Co below parallel spins. The list leaves out further states, from +41 up."]}}